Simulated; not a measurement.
{"formula": "SrGaSn", "space_group": "P-6m2", "property": "Mössbauer parameters", "of": {"nucleus": "119Sn"}, "method": {"name": "r²SCAN", "program": "dft", "known_error": "In our tests its isomer shifts missed 27 measured ones by 0.12 mm/s on average, and its splittings were typically a quarter off, and too large for tin(II)."}, "notes": ["The parameters are for atoms at rest. Velocities are for the γ ray of 23.87 keV. The splitting has the sign of eQVzz, for the excited level's tabulated quadrupole moment Q of −132 mb (Stone, IAEA, INDC(NDS)-0833, 2021).", "The isomer shift is against CaSnO₃ or SnO₂, from the density at the nucleus by a straight line that is fitted to the measured shifts of 27 sites. How well it ranks similar crystals hasn't been tested.", "Spin–orbit coupling is left out, which can move the gradients at and beside Sn. In our tests it moved some heavy elements' by next to nothing, and Bi's in Bi₂Se₃ by over half."], "values": {"sites": {"Sn": {"isomer_shift_mm_per_s": 1.81, "quadrupole_splitting_mm_per_s": 0.85, "Vzz_1e21_V_per_m2": -10.3, "asymmetry": 0, "Vzz_axis": "along c"}}}, "structure": {"cell": {"a": 4.554, "c": 4.785}, "sites": [["Sr", "1a", 0, 0, 0], ["Ga", "1d", "1/3", "2/3", 0.5], ["Sn", "1f", "2/3", "1/3", 0.5]], "relaxed_in": "r²SCAN", "starting_structure": "a guess, made by putting other elements into another crystal's structure, and relaxing or resizing it with learned potentials"}, "ground_state": {"method": "r²SCAN", "program": "dft", "energy_above_hull_meV_per_atom": 63, "magnetic_order": "none"}, "notes_on_the_results": {"notes": ["By Löwdin's projections, Sn's valence shell holds 1.17 s and 2.84 p electrons, of which the p orbital along the axis of Vzz holds 1.10 electrons, and the two across it 0.87 each on average. These counts move charge from anions to cations, so they compare only between sites with like neighbours, and to about 0.03 electron. In our tests such counts followed large changes of a gradient, but not always those of about 10%. In a few test crystals an s electron was worth about +3.6 mm/s of shift, and a p electron −0.4.", "The remaining notes are on the crystal's structure and ground state.", "The crystal lies 63 meV per atom above another structure of this formula, a measured one (COD 1539879) in space group P6_3/mmc."]}, "run_times": {"this_property": ["r²SCAN single point with electric field gradients (3 atoms, 14,375 k-points): 8 s on 16 vCPUs (AMD EPYC).", "r²SCAN single point with electric field gradients (3 atoms, 5,508 k-points): 40 s on 4 vCPUs (Intel Xeon).", "r²SCAN single point (3 atoms, 3,150 k-points): 36 s on 4 vCPUs (Intel Xeon).", "Together these used 7.2 vCPU-minutes."]}}